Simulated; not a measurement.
{"formula": "FeSi", "space_group": "P2_13", "property": "relaxed structure and ground state", "method": {"name": "PBE", "program": "dft", "in_general": "The crystal is relaxed with density functional theory in a plane-wave PAW code, using PBE, a GGA functional, with spin. DFT starts from a learned potential's guess (PET-MAD or PET-OMat) where that lies near the starting structure, and from the starting structure too where the guess goes far. A few collinear magnetic orders are tried wherever a moment survives, and the relaxation keeps the starting symmetry unless such an order lowers it. All this is at 0 K, for perfectly ordered crystals, without zero-point energy, spin–orbit coupling, a Hubbard U or long-range dispersion forces."}, "structure": {"cell": {"a": 4.448}, "sites": [["Fe", "4a", 0.1138, 0.1138, 0.1138], ["Si", "4a", 0.4091, 0.4091, 0.4091]], "relaxed_in": "PBE", "starting_structure": "a calculated one from the Materials Project", "before_relaxation": {"space_group": "P2_13", "cell": {"a": 4.402}, "sites": [["Fe", "4a", 0.1131, 0.1131, 0.1131], ["Si", "4a", 0.4087, 0.4087, 0.4087]]}}, "values": {"volume_Å3_per_atom": 11.0, "density_g_per_cm3": 6.34, "formation_energy_eV_per_atom": -0.511, "band_gap_eV": 0.15, "least_direct_gap_eV": 0.18, "magnetic_order": "none"}, "notes_on_the_results": {"notes": ["Relaxed FeSi: space group P2_13, 8 atoms in the primitive cell, 11.00 Å³ per atom, 6.34 g/cm³", "Neighbours: Fe has 7 Si (1 at 2.27, 3 at 2.31 and 3 at 2.50 Å) and 6 Fe at 2.73 Å. Si has 7 Fe (1 at 2.27, 3 at 2.31 and 3 at 2.50 Å). The shortest Si–Si distance is 2.76 Å.", "Formation energy: −0.511 eV per atom, from ferromagnetic bcc Fe (space group Im-3m) and Si (space group Fd-3m).", "Magnetism: no moments. No lower state came from starting with parallel or opposed spins.", "Band gap (PBE): 0.15 eV, indirect, from a point near k = (0.31, 0.1, 0.07) to a point near k = (0.36, 0, 0.18). At their nearest, the two edges' k-points lie 0.22 Å⁻¹ apart. The least direct gap is 0.18 eV, at a point near k = (0.36, 0.14, 0.02). Here k is in the reciprocal axes of the conventional cell."]}, "run_times": {"this_calculation": ["PBE single point, 14 runs: from 1 s (8 atoms, 128 k-points, light settings) to 2.2 min (16 atoms, 64 k-points, spin-polarised, light settings) on 4 vCPUs, summing to 6.9 min.", "PBE single point, 5 runs (16 atoms, spin-polarised, light settings): from 70 s (216 k-points) to 4.5 min (6×6×6 k-mesh) on 16 vCPUs (Intel Xeon), summing to 15 min.", "PBE relaxation, 3 runs (8 atoms): from 11 s (250 k-points, 4 steps) to 72 s (432 k-points, spin-polarised, 6 steps) on 4 vCPUs, summing to 2.3 min.", "PBE single point with band energies, 3 runs (8 atoms, 250 k-points): from 4 s (bands at 19 k-points) to 15 s (bands at 53 k-points) on 4 vCPUs, summing to 25 s.", "Together these used 4.7 vCPU-hours."]}}